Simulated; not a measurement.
{"subject": "A step of wet etching: the Si–O bond of Si(OH)F₂–OSiH₃, attacked in water by H₃PO₄ with H₃O⁺, with 3 further water molecules", "context": "The cluster is a free molecule that stands for one site of SiO₂, with no lattice to hold it. The etchant is met in hot phosphoric acid. Clusters and etchants are crossed systematically, so this needn't be a workable etch, and one step's rate isn't a film's etch rate.", "cluster_smiles": "O[Si:1](F)(F)[O:2][SiH3]", "etchant_smiles": "[OH:3]P(O)(O)=O.[OH3+]", "numbered_atoms": "1 is the centre, 2 leaves it, and 3 or an atom like it attacks. Protons on N, O, S and halogens are free to move, so the names are of the starting forms.", "total_charge": 1, "method": {"search": "A learned potential (OrbMol-v2), with a correction for the solvent that we fitted to DFT, searched at random for the complexes, intermediates and saddles, with protons passing directly or by way of the other molecules. It kept only paths on which the named etchant breaks the named bond, though a water may bind the centre too, and which leave the cluster's other bonds whole. So an attack by another of the molecules, on another bond or on a capping group may be faster. Most of that search ran on a quicker network that we taught to copy the potential, which then refined the lowest. All structures are closed shells, so no path by way of radicals, or of the solid's own electrons and holes, was searched.", "structures_and_vibrations": "B3LYP-D4 in PySCF, in a C-PCM continuum of water with SMD's radii (but at least 2 Å for metals), then converged the lowest candidates, followed each saddle downhill to both its ends by relaxations in short steps, and gave the vibrations, by differences of its forces. Its basis is def2-SVP on H to F, and def2-TZVP on heavier atoms without the main groups' f functions, with diffuse functions on N, chalcogens and halogens. Every structure, vibration and energy here is from DFT or beyond. ", "energies": "Final energies are single points by PySCF, in the def2-TZVPD basis with density fitting, in SMD's continuum of water at 25 °C, with SMD18's radii for Br and I and at least 2 Å for each metal. Elements past Kr have def2's scalar-relativistic core potentials, and there is no other relativity, no spin–orbit coupling and no counterpoise correction. The second continuum is C-PCM, with 1.2 times the van der Waals radii (1.32 Å for H, and at least 2.4 Å for metals) and no surface tensions. The values in a vacuum are on the same structures. There most ions with two or more negative charges don't bind their last electrons, which only the basis holds in. CCSD(T) is a composite estimate of its basis limit in a vacuum, with ωB97M-V's solvation energy added: Hartree–Fock in quadruple zeta, MP2's correlation extrapolated from triple and quadruple zeta (both by PySCF), and Psi4's DLPNO-CCSD(T) less its local MP2 in triple zeta, with its normal cut-offs, but for a tight one on pairs and looser ones on triples. The bases are jun-cc-pV(n+d)Z for H, B to F and Al to Cl, cc-pwCVnZ for the d block, and aug-cc-pwCVnZ less its highest diffuse shell for the heavier p block, with core potentials from Cu on. The d block's outer cores and the heavier p block's d shells are correlated, and other cores are frozen. On 14 small reactions of ours, the local approximation was 0.014 eV (0.6% of their mean size) from canonical CCSD(T) on average, and at most 0.04 eV (3%), and bound every complex a little too weakly.", "charges_and_bond_orders": "Charges, Wiberg's bond orders (both in intrinsic atomic orbitals) and frontier levels are ωB97M-V's in SMD. Atoms are numbered by their lines in that point's own structure, and angles are in degrees.", "free_energies": "A free energy adds to each method's energy the zero-point and thermal terms of a rigid rotor and harmonic oscillator, with Grimme's free-rotor entropy for soft modes, at 1 mol/L. Each state is the lowest arrangement that was found for it, with no symmetry number or entropy of conformers, so values are for one bond. Changes of conformer and of hydrogen bonds, the moves of protons away from an intermediate's centre or within the reactants' and products' complexes, and a metal's uptake of water are all taken to be fast.", "barriers_and_rates": "The barrier is the largest rise in free energy along the path, from the separate reactants, their complex, or any intermediate that is reached before that rise's top. B3LYP-D4, with estimated thermal terms, judges which minima off the path are so reached. But where such a minimum seemed deep enough to raise the barrier, and its way in lay within about 30 kJ/mol of that top, ωB97M-V at 25 °C settles it for all methods. Every method's barrier is along the path that is lowest by ωB97M-V, which needn't be its own lowest. Rates are Eyring's, with no tunnelling or recrossing. The continuum is that of pure water at 25 °C at every temperature, which is a rough stand-in for a hot or concentrated bath, and its own entropy is counted in the energy. Bringing molecules together costs a gas's entropy here, so a barrier from the separate reactants probably grows too fast with temperature, by roughly 15 kJ/mol in 100 K, and these rates give no reliable activation energy."}, "known_errors": "These calculations missed their check against measurements, in every method. On 31 measured rates of molecules in water, ωB97M-V's barriers are 13 kJ/mol (17%) off on average, which is over a hundredfold in rate. It orders 49 of 53 clearly different pairs of molecules' rates rightly, but its differences are about as far off as the measured ones are large. Against 19 etch rates of Si, Ge and their compounds, each taken as one site's barrier, it's 27 kJ/mol (30%) off, and orders only 16 of 21 clear pairs rightly, so it doesn't predict selectivities. Its 22 activation energies are 30 kJ/mol (51%) too low on average. No molecule tested an oxidation, fluoride's attack on Si, or any bond of Si or Ge but Si–O, and nothing tested HfO₂, ZrO₂, a low-k film or any III–V compound but AlN. For Si–O bonds, ωB97M-V's barriers are 13 kJ/mol (19%) too high on average for four methylsiloxanes with H₃O⁺ and OH⁻, but 30 (30%) too low against six etch rates of silica. In our own tests, three new searches in place of the one, with an earlier and less thorough way of following them up, moved 102 barriers by 4 kJ/mol (6%) on average, 13 of them by over 10, and by at most 26. Converging and vibrating the structures again in a triple-zeta basis on every atom moved 21 smaller cases' barriers by 1.2 kJ/mol (1.4%) on average, and by at most 4. The forces leave out the grid's response. Adding it, on a finer grid, moved 34 structures' free energies by 0.3 kJ/mol on average (0.4% of a typical barrier), and by at most 3.", "separate_reactants": {"about": "The zero of every level is the cluster alone at 1 mol/L, and the etchant together with its waters at 1 mol/L, each in the continuum. That leaves out the coming together of H₃PO₄ and H₃O⁺ from a dilute bath, whose free energy is +10 kJ/mol by ωB97M-V at 1 mol/L, from three waters round each. The etchant's waters are arranged as in a further search, for forms with fewer hydrogen bonds, whose softer vibrations lower the free energy. ", "cluster": {"centre": "Si2", "centre's_charge": 2.09, "centre's_neighbours": [{"atoms": "Si2–O5", "group": "O(Si), which leaves", "length_ang": 1.585, "bond_order": 0.78, "charge": -1.02, "hydrogen_bonds_accepted": 0}, {"atoms": "Si2–O1", "group": "OH", "length_ang": 1.609, "bond_order": 0.79, "charge": -0.91, "hydrogen_bonds_accepted": 0, "angle_from_the_leaving_atom": 111}, {"atoms": "Si2–F3", "group": "F", "length_ang": 1.598, "bond_order": 0.64, "charge": -0.58, "hydrogen_bonds_accepted": 0, "angle_from_the_leaving_atom": 110}, {"atoms": "Si2–F4", "group": "F", "length_ang": 1.598, "bond_order": 0.64, "charge": -0.58, "hydrogen_bonds_accepted": 0, "angle_from_the_leaving_atom": 110}], "highest_filled_eV": -11.554, "lowest_empty_eV": 0.622, "imaginary_modes_counted_as_real_per_cm": ["61i"]}, "etchant_with_its_waters": {"molecules": "H₄PO₄⁺ + 4 H₂O", "highest_filled_eV": -12.009, "imaginary_modes_counted_as_real_per_cm": ["22i"]}}, "mechanism": "associative: the centre takes a new group, and the bond breaks afterwards", "lowest_path_found": [{"point": "the reactants' complex", "molecules": "Si₂H₄O₂F₂ + H₃PO₄ + H₃O⁺ + 3 H₂O", "free_energy_at_25_C_kJ_per_mol": {"ωB97M-V": 34.4, "PBE0-D3(BJ)": 27.5, "r²SCAN-D4": 28.6, "LC-ωPBE-D3(BJ)": 35.9, "ωB97M-V in C-PCM": 57.5}, "energy_without_thermal_terms_by_ωB97M-V_kJ_per_mol": -56.5, "centre": "Si2", "centre's_charge": 2.07, "centre's_neighbours": [{"atoms": "Si2–O5", "group": "O(Si), which leaves", "length_ang": 1.591, "bond_order": 0.77, "charge": -1.02, "hydrogen_bonds_accepted": 0}, {"atoms": "Si2–O1", "group": "OH", "length_ang": 1.608, "bond_order": 0.8, "charge": -0.91, "hydrogen_bonds_accepted": 1, "angle_from_the_leaving_atom": 116}, {"atoms": "Si2–F3", "group": "F", "length_ang": 1.598, "bond_order": 0.64, "charge": -0.58, "hydrogen_bonds_accepted": 0, "angle_from_the_leaving_atom": 108}, {"atoms": "Si2–F4", "group": "F", "length_ang": 1.595, "bond_order": 0.64, "charge": -0.57, "hydrogen_bonds_accepted": 0, "angle_from_the_leaving_atom": 110}]}, {"point": "saddle 1", "what": "Between the two ends of its descents, Si2–O11 forms.", "unstable_mode_per_cm": "144i", "that_mode_mostly_changes": ["Si2–O11"], "free_energy_at_25_C_kJ_per_mol": {"ωB97M-V": 47.9, "PBE0-D3(BJ)": 50.3, "r²SCAN-D4": 47.6, "LC-ωPBE-D3(BJ)": 53.9, "ωB97M-V in C-PCM": 63.3}, "energy_without_thermal_terms_by_ωB97M-V_kJ_per_mol": -47.4, "centre": "Si2", "centre's_charge": 2.01, "centre's_neighbours": [{"atoms": "Si2–O5", "group": "O(Si), which leaves", "length_ang": 1.611, "bond_order": 0.75, "charge": -1.01, "hydrogen_bonds_accepted": 0}, {"atoms": "Si2–O1", "group": "OH", "length_ang": 1.641, "bond_order": 0.74, "charge": -0.89, "hydrogen_bonds_accepted": 1, "angle_from_the_leaving_atom": 120}, {"atoms": "Si2–F3", "group": "F", "length_ang": 1.615, "bond_order": 0.61, "charge": -0.57, "hydrogen_bonds_accepted": 1, "angle_from_the_leaving_atom": 116}, {"atoms": "Si2–F4", "group": "F", "length_ang": 1.637, "bond_order": 0.59, "charge": -0.61, "hydrogen_bonds_accepted": 0, "angle_from_the_leaving_atom": 100}, {"atoms": "Si2–O11", "group": "O(P)", "length_ang": 2.223, "bond_order": 0.23, "charge": -0.97, "hydrogen_bonds_accepted": 1, "angle_from_the_leaving_atom": 83}]}, {"point": "intermediate 1", "what": "an adduct", "molecules": "Si₂H₇PO₆F₂ + H₃O⁺ + 3 H₂O", "free_energy_at_25_C_kJ_per_mol": {"ωB97M-V": 40.2, "PBE0-D3(BJ)": 39.9, "r²SCAN-D4": 36.8, "LC-ωPBE-D3(BJ)": 42.5, "ωB97M-V in C-PCM": 53.7}, "energy_without_thermal_terms_by_ωB97M-V_kJ_per_mol": -57.0, "centre": "Si2", "centre's_charge": 1.97, "centre's_neighbours": [{"atoms": "Si2–O5", "group": "O(Si), which leaves", "length_ang": 1.661, "bond_order": 0.67, "charge": -1.0, "hydrogen_bonds_accepted": 1}, {"atoms": "Si2–O1", "group": "OH", "length_ang": 1.668, "bond_order": 0.7, "charge": -0.87, "hydrogen_bonds_accepted": 1, "angle_from_the_leaving_atom": 122}, {"atoms": "Si2–F3", "group": "F", "length_ang": 1.639, "bond_order": 0.58, "charge": -0.57, "hydrogen_bonds_accepted": 1, "angle_from_the_leaving_atom": 116}, {"atoms": "Si2–F4", "group": "F", "length_ang": 1.69, "bond_order": 0.53, "charge": -0.62, "hydrogen_bonds_accepted": 0, "angle_from_the_leaving_atom": 93}, {"atoms": "Si2–O11", "group": "O(P)", "length_ang": 1.812, "bond_order": 0.47, "charge": -0.96, "hydrogen_bonds_accepted": 0, "angle_from_the_leaving_atom": 90}]}, {"point": "saddle 2", "what": "Between the two ends of its descents, H27 moves from O13 to O5.", "unstable_mode_per_cm": "467i", "that_mode_mostly_changes": ["O13–H27", "O5–H27"], "free_energy_at_25_C_kJ_per_mol": {"ωB97M-V": 67.3, "PBE0-D3(BJ)": 64.8, "r²SCAN-D4": 62.7, "LC-ωPBE-D3(BJ)": 66.5, "ωB97M-V in C-PCM": 92.2}, "energy_without_thermal_terms_by_ωB97M-V_kJ_per_mol": -28.9, "centre": "Si2", "centre's_charge": 1.99, "centre's_neighbours": [{"atoms": "Si2–O5", "group": "OH(Si), which leaves", "length_ang": 1.832, "bond_order": 0.45, "charge": -0.9, "hydrogen_bonds_accepted": 0}, {"atoms": "Si2–O1", "group": "OH", "length_ang": 1.65, "bond_order": 0.73, "charge": -0.89, "hydrogen_bonds_accepted": 0, "angle_from_the_leaving_atom": 86}, {"atoms": "Si2–F3", "group": "F", "length_ang": 1.676, "bond_order": 0.54, "charge": -0.63, "hydrogen_bonds_accepted": 0, "angle_from_the_leaving_atom": 178}, {"atoms": "Si2–F4", "group": "F", "length_ang": 1.628, "bond_order": 0.6, "charge": -0.59, "hydrogen_bonds_accepted": 0, "angle_from_the_leaving_atom": 88}, {"atoms": "Si2–O11", "group": "O(P)", "length_ang": 1.689, "bond_order": 0.6, "charge": -0.96, "hydrogen_bonds_accepted": 0, "angle_from_the_leaving_atom": 91}], "other_changing_bonds": [{"atoms": "O5–H27", "length_ang": 1.175, "bond_order": 0.45}, {"atoms": "O13–H27", "length_ang": 1.251, "bond_order": 0.38}]}, {"point": "intermediate 2", "what": "an adduct", "molecules": "Si₂H₇PO₆F₂ + H₃O⁺ + 3 H₂O", "free_energy_at_25_C_kJ_per_mol": {"ωB97M-V": 66.3, "PBE0-D3(BJ)": 62.9, "r²SCAN-D4": 62.0, "LC-ωPBE-D3(BJ)": 66.8, "ωB97M-V in C-PCM": 79.4}, "energy_without_thermal_terms_by_ωB97M-V_kJ_per_mol": -31.0, "centre": "Si2", "centre's_charge": 2.0, "centre's_neighbours": [{"atoms": "Si2–O5", "group": "OH(Si), which leaves", "length_ang": 1.879, "bond_order": 0.4, "charge": -0.84, "hydrogen_bonds_accepted": 0}, {"atoms": "Si2–O1", "group": "OH", "length_ang": 1.652, "bond_order": 0.72, "charge": -0.87, "hydrogen_bonds_accepted": 1, "angle_from_the_leaving_atom": 87}, {"atoms": "Si2–F3", "group": "F", "length_ang": 1.664, "bond_order": 0.56, "charge": -0.62, "hydrogen_bonds_accepted": 0, "angle_from_the_leaving_atom": 177}, {"atoms": "Si2–F4", "group": "F", "length_ang": 1.625, "bond_order": 0.61, "charge": -0.58, "hydrogen_bonds_accepted": 0, "angle_from_the_leaving_atom": 85}, {"atoms": "Si2–O11", "group": "O(P)", "length_ang": 1.668, "bond_order": 0.63, "charge": -0.97, "hydrogen_bonds_accepted": 0, "angle_from_the_leaving_atom": 86}]}, {"point": "saddle 3", "what": "Between the two ends of its descents, Si2–O5 breaks.", "unstable_mode_per_cm": "158i", "that_mode_mostly_changes": ["Si2–O5"], "free_energy_at_25_C_kJ_per_mol": {"ωB97M-V": 69.7, "PBE0-D3(BJ)": 67.4, "r²SCAN-D4": 66.8, "LC-ωPBE-D3(BJ)": 73.3, "ωB97M-V in C-PCM": 82.1}, "energy_without_thermal_terms_by_ωB97M-V_kJ_per_mol": -24.7, "centre": "Si2", "centre's_charge": 2.04, "centre's_neighbours": [{"atoms": "Si2–O5", "group": "OH(Si), which leaves", "length_ang": 2.3, "bond_order": 0.2, "charge": -0.87, "hydrogen_bonds_accepted": 0}, {"atoms": "Si2–O1", "group": "OH", "length_ang": 1.623, "bond_order": 0.77, "charge": -0.87, "hydrogen_bonds_accepted": 1, "angle_from_the_leaving_atom": 81}, {"atoms": "Si2–F3", "group": "F", "length_ang": 1.617, "bond_order": 0.61, "charge": -0.59, "hydrogen_bonds_accepted": 0, "angle_from_the_leaving_atom": 179}, {"atoms": "Si2–F4", "group": "F", "length_ang": 1.598, "bond_order": 0.64, "charge": -0.56, "hydrogen_bonds_accepted": 0, "angle_from_the_leaving_atom": 80}, {"atoms": "Si2–O11", "group": "O(P)", "length_ang": 1.634, "bond_order": 0.67, "charge": -0.97, "hydrogen_bonds_accepted": 0, "angle_from_the_leaving_atom": 80}]}, {"point": "the products' complex", "molecules": "SiH₃PO₅F₂ + SiH₄O + H₃O⁺ + 3 H₂O", "free_energy_at_25_C_kJ_per_mol": {"ωB97M-V": 53.3, "PBE0-D3(BJ)": 42.8, "r²SCAN-D4": 45.8, "LC-ωPBE-D3(BJ)": 54.1, "ωB97M-V in C-PCM": 62.3}, "energy_without_thermal_terms_by_ωB97M-V_kJ_per_mol": -37.5, "centre": "Si2", "centre's_charge": 2.08, "centre's_neighbours": [{"atoms": "Si2–O5", "group": "OH(Si), which leaves", "length_ang": 4.002, "bond_order": 0, "charge": -0.89, "hydrogen_bonds_accepted": 1}, {"atoms": "Si2–O1", "group": "OH", "length_ang": 1.587, "bond_order": 0.86, "charge": -0.92, "hydrogen_bonds_accepted": 0}, {"atoms": "Si2–F3", "group": "F", "length_ang": 1.59, "bond_order": 0.66, "charge": -0.57, "hydrogen_bonds_accepted": 0}, {"atoms": "Si2–F4", "group": "F", "length_ang": 1.591, "bond_order": 0.65, "charge": -0.57, "hydrogen_bonds_accepted": 0}, {"atoms": "Si2–O11", "group": "O(P)", "length_ang": 1.628, "bond_order": 0.68, "charge": -0.97, "hydrogen_bonds_accepted": 0}]}], "barrier": {"at_25_C_kJ_per_mol": {"ωB97M-V": 69.7, "PBE0-D3(BJ)": 67.4, "r²SCAN-D4": 66.8, "LC-ωPBE-D3(BJ)": 73.3, "ωB97M-V in C-PCM": 92.2}, "range_over_the_methods_kJ_per_mol": 25.4, "that_range_as_percent_of_ωB97M-V's_barrier": 36, "by_ωB97M-V_it_runs": "from the separate reactants to saddle 3", "its_parts_by_ωB97M-V_kJ_per_mol": {"energy_in_a_vacuum": 22.6, "the_continuum": -47.3, "zero_point_energy": 24.7, "thermal_enthalpy": -9.1, "minus_T_times_entropy": 78.8}, "the_same_rise_by_the_structures'_B3LYP-D4_kJ_per_mol": 59.6}, "rates": [{"celsius": 25, "barrier_by_ωB97M-V_kJ_per_mol": 69.7, "log10_of_the_rate_per_second_with_1_mol_per_L_of_etchant_with_its_parts_together": {"ωB97M-V": 0.6, "PBE0-D3(BJ)": 1.0, "r²SCAN-D4": 1.1, "LC-ωPBE-D3(BJ)": -0.1, "ωB97M-V in C-PCM": -3.4}}, {"celsius": 80, "barrier_by_ωB97M-V_kJ_per_mol": 83.2, "log10_of_the_rate_per_second_with_1_mol_per_L_of_etchant_with_its_parts_together": {"ωB97M-V": 0.6, "PBE0-D3(BJ)": 0.9, "r²SCAN-D4": 1.0, "LC-ωPBE-D3(BJ)": 0.0, "ωB97M-V in C-PCM": -2.9}}, {"celsius": 160, "barrier_by_ωB97M-V_kJ_per_mol": 102.7, "log10_of_the_rate_per_second_with_1_mol_per_L_of_etchant_with_its_parts_together": {"ωB97M-V": 0.6, "PBE0-D3(BJ)": 0.9, "r²SCAN-D4": 0.9, "LC-ωPBE-D3(BJ)": 0.1, "ωB97M-V in C-PCM": -2.3}}], "net_reaction": {"about": "That bond's reaction with the neutral reagent, between separate molecules in the continuum with no explicit water, each at 1 mol/L but for water, which is pure. Against eight measured equilibria, ωB97M-V's net reactions are 28 kJ/mol (109%) too favourable for the four in which HF replaces a borate's OH, and 6 (47%) off on average for the rest.", "smiles": "O=P(O)(O)O + O[Si](F)(F)O[SiH3] >> O=P(O)(O)O[Si](O)(F)F + O[SiH3]", "free_energy_at_25_C_kJ_per_mol": {"ωB97M-V": 23.0, "PBE0-D3(BJ)": 22.6, "r²SCAN-D4": 22.3, "LC-ωPBE-D3(BJ)": 23.1, "CCSD(T)": 23.3, "ωB97M-V in C-PCM": 24.6}, "energy_without_thermal_terms_by_ωB97M-V_kJ_per_mol": 20.0}, "starts_in_the_search": 10374, "series": ["Si–OSiH₃, with OH or F on the centre, in which what changes is the number of F groups on the centre", "Si(OH)F₂–OSiH₃ with each etchant"], "structures_ang": {"the separate cluster": ["O -1.799 0.250 1.042", "Si -0.204 0.268 1.256", "F 0.288 1.692 1.790", "F 0.234 -0.749 2.408", "O 0.548 -0.094 -0.092", "Si 0.784 -0.392 -1.704", "H -2.414 0.453 1.764", "H -0.520 -0.711 -2.328", "H 1.712 -1.537 -1.819", "H 1.371 0.819 -2.318"], "the reactants' complex": ["O 2.337 -0.800 0.694", "Si 1.724 -2.216 0.243", "F 1.607 -2.299 -1.349", "F 2.789 -3.332 0.648", "O 0.302 -2.583 0.856", "Si -0.914 -2.638 1.979", "O -1.284 0.401 0.564", "P -0.252 1.587 0.565", "O 0.005 1.920 2.053", "O -0.955 2.880 0.032", "O 0.981 1.235 -0.229", "O -1.492 -0.965 -1.730", "O -1.152 2.887 -2.642", "O 1.649 0.358 3.219", "O 0.295 0.697 -2.656", "H 1.899 0.026 0.325", "H -2.200 -2.477 1.270", "H -0.719 -1.566 2.977", "H -0.858 -3.963 2.637", "H -1.378 -0.118 -0.287", "H 0.665 1.299 2.555", "H -1.065 2.930 -0.964", "H -2.373 -0.923 -2.138", "H -0.382 -0.027 -2.448", "H -1.276 -1.910 -1.663", "H -2.063 2.803 -2.973", "H -0.789 3.677 -3.077", "H 2.050 -0.140 2.476", "H 2.384 0.841 3.632", "H -0.254 1.531 -2.823", "H 0.719 0.884 -1.745"], "saddle 1": ["O -1.332 -2.062 1.806", "Si 0.150 -2.388 1.182", "F 0.273 -2.458 -0.427", "F 0.187 -4.007 1.418", "O 1.482 -1.968 1.983", "Si 2.214 -0.699 2.760", "O -2.158 0.487 -0.304", "P -1.091 0.727 0.810", "O -1.816 0.594 2.196", "O -0.686 2.227 0.787", "O 0.073 -0.219 0.698", "O -1.244 -0.908 -2.309", "O -0.576 3.235 -1.632", "O 2.073 0.469 -1.055", "O 0.408 1.080 -2.822", "H -1.825 -2.819 2.165", "H 2.920 0.162 1.787", "H 3.193 -1.299 3.694", "H 1.216 0.087 3.518", "H -1.865 -0.074 -1.092", "H -1.875 -0.361 2.437", "H -0.637 2.659 -0.126", "H -0.735 -1.634 -1.900", "H -0.266 0.336 -2.746", "H -1.846 -1.316 -2.952", "H 0.019 4.000 -1.727", "H -1.446 3.543 -1.939", "H 1.437 0.186 -0.355", "H 2.603 -0.316 -1.265", "H -0.017 1.913 -2.450", "H 1.168 0.822 -2.138"], "intermediate 1": ["O -0.463 -1.673 2.646", "Si 0.752 -1.308 1.564", "F 1.879 -0.160 1.879", "F 1.769 -2.490 2.216", "O 0.811 -1.971 0.042", "Si 1.564 -3.360 -0.506", "O -2.409 0.085 -0.405", "P -1.740 0.483 0.939", "O -2.509 -0.170 2.124", "O -1.904 2.007 1.143", "O -0.286 0.045 0.951", "O -0.457 -0.571 -1.953", "O -1.493 3.392 -1.018", "O 2.166 1.995 0.054", "O 0.503 1.854 -1.852", "H -0.303 -2.417 3.247", "H 1.047 -4.548 0.208", "H 3.031 -3.255 -0.351", "H 1.216 -3.445 -1.943", "H -1.751 -0.219 -1.120", "H -1.930 -0.881 2.539", "H -1.773 2.588 0.320", "H 0.053 -1.127 -1.312", "H 0.152 0.909 -1.944", "H -0.525 -1.067 -2.785", "H -1.226 4.316 -0.875", "H -2.266 3.427 -1.607", "H 2.076 1.272 0.704", "H 3.089 1.966 -0.243", "H -0.266 2.446 -1.587", "H 1.193 1.877 -1.075"], "saddle 2": ["O 0.815 -0.637 3.272", "Si 0.277 -1.773 2.204", "F -0.425 -2.720 3.395", "F 1.154 -3.039 1.676", "O 1.092 -0.766 0.909", "Si 1.938 0.682 1.109", "O -1.761 0.745 1.016", "P -1.991 -0.693 0.460", "O -1.668 -0.877 -0.984", "O -3.509 -1.066 0.665", "O -1.211 -1.634 1.417", "O 1.667 0.295 -2.972", "O 0.963 -1.743 -1.304", "O -0.788 1.015 -2.468", "O -1.091 2.756 -0.544", "H 0.588 -0.778 4.204", "H 3.136 0.475 1.948", "H 2.350 1.046 -0.266", "H 1.066 1.735 1.662", "H -1.550 1.506 0.391", "H -0.012 -1.697 -1.428", "H -3.843 -1.019 1.580", "H 0.180 0.805 -2.689", "H 1.897 0.169 -3.907", "H 2.360 0.866 -2.599", "H 1.328 -1.097 -1.961", "H 1.087 -1.237 -0.167", "H -1.155 0.229 -1.923", "H -0.817 1.793 -1.827", "H -0.310 3.216 -0.190", "H -1.766 3.443 -0.679"], "intermediate 2": ["O 1.015 -2.250 0.787", "Si 0.223 -1.083 1.646", "F 1.350 -1.029 2.868", "F -0.957 -1.516 2.676", "O -1.114 -1.136 0.327", "Si -2.409 -2.244 0.229", "O 0.609 2.990 1.039", "P 1.430 1.669 1.090", "O 2.332 1.404 -0.060", "O 2.310 1.799 2.388", "O 0.366 0.538 1.277", "O -1.144 0.616 -1.539", "O 1.371 0.307 -2.176", "O 1.473 -2.204 -1.907", "O -1.471 3.093 -0.520", "H 1.829 -2.576 1.203", "H -1.891 -3.547 0.680", "H -3.519 -1.771 1.080", "H -2.796 -2.257 -1.196", "H -0.193 3.035 0.422", "H 0.385 0.478 -2.040", "H 1.833 2.001 3.213", "H 1.479 -0.726 -2.097", "H -1.805 0.420 -2.223", "H -1.335 1.533 -1.209", "H 1.816 0.730 -1.361", "H -1.435 3.817 -1.167", "H 1.300 -2.310 -0.940", "H -1.099 -0.407 -0.402", "H -2.295 3.230 -0.022", "H 2.343 -2.604 -2.065"], "saddle 3": ["O 0.851 -2.469 0.421", "Si 0.480 -1.341 1.528", "F 1.841 -1.410 2.400", "F -0.581 -1.710 2.666", "O -1.464 -1.282 0.300", "Si -2.971 -0.956 0.957", "O 0.028 2.684 1.029", "P 1.173 1.635 1.096", "O 2.183 1.686 0.012", "O 1.879 1.881 2.477", "O 0.443 0.247 1.146", "O -0.785 0.011 -1.918", "O 1.813 0.216 -2.068", "O 2.830 -2.055 -1.514", "O -1.633 2.421 -0.949", "H 0.139 -2.745 -0.179", "H -3.416 -2.164 1.683", "H -2.886 0.196 1.884", "H -3.894 -0.640 -0.157", "H -0.631 2.601 0.258", "H 2.010 0.818 -1.271", "H 1.301 1.933 3.260", "H 0.805 0.095 -2.072", "H -1.241 -0.252 -2.733", "H -1.122 0.915 -1.691", "H 2.248 -0.701 -1.869", "H -1.613 3.182 -1.554", "H 2.283 -2.331 -0.748", "H -1.253 -0.840 -0.575", "H -2.554 2.359 -0.644", "H 3.737 -1.984 -1.177"], "the products' complex": ["O 1.633 -2.308 1.237", "Si 1.015 -1.518 2.468", "F 2.078 -1.522 3.650", "F -0.296 -2.198 3.060", "O -1.760 -0.944 -0.356", "Si -2.900 -1.331 0.788", "O -0.227 2.160 1.152", "P 1.054 1.398 1.567", "O 2.081 1.229 0.509", "O 1.575 2.117 2.865", "O 0.574 0.020 2.166", "O 0.375 1.619 -3.197", "O 1.872 0.042 -1.744", "O 0.515 -2.049 -1.112", "O -1.348 1.623 -1.076", "H 1.222 -2.285 0.320", "H -4.269 -1.106 0.260", "H -2.702 -2.765 1.090", "H -2.716 -0.513 2.011", "H -0.646 1.959 0.234", "H 1.953 0.522 -0.844", "H 1.974 2.996 2.731", "H 1.327 0.638 -2.353", "H 0.034 1.239 -4.024", "H 0.793 2.460 -3.447", "H 1.336 -0.811 -1.574", "H -0.775 1.692 -1.880", "H -0.406 -1.730 -0.892", "H -1.662 0.001 -0.644", "H -2.134 2.167 -1.247", "H 0.430 -2.803 -1.717"]}, "run_times": ["search by a learned potential (OrbMol-v2) plus a model of solvation (31 atoms): 1,046 s on 32 vCPUs (AMD EPYC).", "convergence of saddles, with the descents to their ends, by B3LYP-D4 in C-PCM water, in PySCF, 3 runs (31 atoms): 860 to 1,068 s each on 16 vCPUs (AMD EPYC, Intel Xeon).", "relaxation of the lowest candidates by B3LYP-D4 in C-PCM water, in PySCF, 4 runs (31 atoms): 493 to 883 s each on 16 vCPUs (AMD EPYC, Intel Xeon).", "vibrations by B3LYP-D4 in C-PCM water, in PySCF, 7 runs (31 atoms): 731 to 1,189 s each on 32 vCPUs (AMD EPYC, Intel Xeon).", "def2-TZVPD single points in PySCF, in four functionals in SMD water, and in ωB97M-V also in C-PCM and a vacuum, 7 runs (31 atoms): 818 to 981 s each on 8 vCPUs (AMD EPYC).", "search by a learned potential (OrbMol-v2) plus a model of solvation, 3 runs (6 to 10 atoms): 18 to 237 s each on 4 vCPUs (AMD EPYC, Intel Xeon).", "relaxation of the lowest candidates by B3LYP-D4 in C-PCM water, in PySCF, 4 runs (6 to 12 atoms): 17 to 294 s each on 4 vCPUs (AMD EPYC).", "vibrations by B3LYP-D4 in C-PCM water, in PySCF, 3 runs (6 to 10 atoms): 21 to 150 s each on 4 vCPUs (AMD EPYC, Intel Xeon).", "search by a learned potential (OrbMol-v2) plus a model of solvation, 3 runs (12 to 21 atoms): 117 to 1,065 s each on 16 vCPUs (AMD EPYC, Intel Xeon).", "relaxation of the lowest candidates by B3LYP-D4 in C-PCM water, in PySCF, 2 runs (21 atoms): 169 to 338 s each on 8 vCPUs (AMD EPYC).", "vibrations by B3LYP-D4 in C-PCM water, in PySCF, 3 runs (12 to 21 atoms): 139 to 357 s each on 16 vCPUs (AMD EPYC, Intel Xeon).", "def2-TZVPD single points in PySCF, in four functionals in SMD water, and in ωB97M-V also in C-PCM and a vacuum, 6 runs (6 to 21 atoms): 39 to 501 s each on 4 vCPUs (AMD EPYC, Intel Xeon)."]}